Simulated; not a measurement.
{"kind": "a ferroelectric domain wall in a random alloy", "material": "Al₀.₅₈₃Sc₀.₄₁₇N", "phase": "wurtzite (P6₃mc), whose non-polar parent has flat hexagonal layers. That phase is assumed, and needn't be the stable one, nor switch in practice", "condition": "on its own relaxed lattice", "wall": "180° wall on (10-10), the zigzag inversion boundary IDB*", "method": "Plane-wave PAW DFT at 0 K, with no applied field and no zero-point energy, in the DFT code, whose builds are named with the runs below. The main method is r²SCAN+rVV10, on whose forces the structures were relaxed. The periodic cell has 216 sites and two walls, and is 26 Å long. It holds one random arrangement (number 3), with the guests spread evenly over the planes, and its lattice is the single domain's, relaxed in the host's shape. The wall's energy is the mean of four walls, from two cells in which the domains have changed places, so that the alloy's local preference for either domain cancels. One wall was then put at four places, 2.9 Å apart, which climbing elastic bands join, with the wall held flat, so that all the rows of atoms in one plane reverse together. A wall that moves row by row meets lower barriers. The learned potential PET-MAD proposed starts and steps. It relaxed 6 shaken copies of each single domain, 11 of each place of the wall and several starting paths for each band, and DFT tried the lowest. A copy of a single domain in which a row had reversed wasn't counted, though in a rich alloy one can be lower. The values in r²SCAN, PBEsol, LDA and HSE06 are single points on the main method's structures, stretched as each one's lattice of the pure host is, which tend to agree better than separate relaxations would. In a rich alloy the pure host's stretch leaves the other methods under stress. The DFT code's energies are on a shifted 2×2×1 k-mesh, at a cutoff of 540 eV (510 in HSE06). Its search for lower electronic states was on for each of those points, which were closed shells, without spin.", "numerical_checks": "One arrangement in a small cell is only a sample. Along one series of AlScN the wall's energy strayed from a smooth trend by up to about 20%. Barriers hold only for the cell that is named, since in AlN eight lone defects' effects on one changed by 100% of their mean size, on average, in a cell of twice the area.", "series": ["The 180° wall on (10-10), the zigzag inversion boundary IDB*, in AlN alloyed with Sc, in arrangement 3, changing the share of its Al that is replaced", "The 180° wall on (10-10), the zigzag inversion boundary IDB*, in AlN with about 42% of its Al replaced, in arrangement 3, changing the guests"], "lab_check": "No measured barrier or binding energy was found, nor any directly measured wall energy, so those are unchecked. The main method met five of six marks on walls' structure and gap, which were set beforehand. At GaN's (10-10) wall one domain's Ga layers lie 7.5 pm along c from the other's N layers, against a measured 8 ± 1 (7% less), and the wall expands by 4.7 pm, against 0 ± 4, which is the miss (1.7% of the planes' spacing; Labat et al., doi:10.1021/acsnano.5b03857). That plane is lower than (11-20), as is seen. The gap there is unchanged within 0.4%, where luminescence suggests a fall of 0.55% (arXiv:1607.04036). That met its mark only barely, so small changes of a gap shouldn't be trusted. In GaN with 31% Sc, the steps between facing columns are 2% larger for the metals, and 15% smaller for N, than those imaged in a film that its authors modelled at that share (arXiv:2312.08645).", "wall_energy_mJ_per_m2": {"r²SCAN+rVV10": 202, "r²SCAN": 195, "PBEsol": 184, "LDA": 194, "HSE06": 191}, "mean_barrier_of_the_three_steps_in_both_directions_mJ_per_m2": {"r²SCAN+rVV10": 259, "r²SCAN": 260, "PBEsol": 230, "LDA": 241, "HSE06": 255}, "agreement": "The methods agree on the sign of the wall's energy, and span 9% of the largest value. The methods agree on the sign of the mean barrier to one step of the wall, and span 12% of the largest value.", "frame": "The wall lies in the xy plane, with the domain A above it and B below, and a step moves it upwards, so that B grows. From the non-polar parent, A's cations are shifted against its anions towards +x, and B's towards −x, and at a 90° wall both towards +z as well. A row is a line of atoms along x.", "steps": [{"band": 1, "cations_in_the_rows_that_reverse": {"Sc": 5, "Al": 7}, "barrier_upwards_and_downwards_eV": {"r²SCAN+rVV10": [1.509, 1.288], "r²SCAN": [1.515, 1.301], "PBEsol": [1.352, 1.156], "LDA": [1.41, 1.202], "HSE06": [1.469, 1.265]}}, {"band": 2, "cations_in_the_rows_that_reverse": {"Sc": 5, "Al": 7}, "barrier_upwards_and_downwards_eV": {"r²SCAN+rVV10": [1.528, 1.939], "r²SCAN": [1.547, 1.952], "PBEsol": [1.359, 1.724], "LDA": [1.406, 1.781], "HSE06": [1.507, 1.925]}}, {"band": 3, "cations_in_the_rows_that_reverse": {"Al": 7, "Sc": 5}, "barrier_upwards_and_downwards_eV": {"r²SCAN+rVV10": [1.47, 1.785], "r²SCAN": [1.488, 1.802], "PBEsol": [1.316, 1.587], "LDA": [1.345, 1.636], "HSE06": [1.449, 1.759]}}], "in_r²SCAN+rVV10": {"lattice_Å": {"a": 3.315, "c": 4.944}, "shift_between_the_domains_as_a_share_of_the_pure_host's": 0.81, "wall's_area_in_the_cell_Å2": 98.3, "pure_host's_wall_energy_mJ_per_m2": 257, "bonds_and_charges": {"about": "An ion's neighbours are the counter-ions within 1.27 times the mean of its three shortest bonds.", "in_a_single_domain": {"Sc": {"ions_by_number_of_neighbours": {"4": 40, "5": 5}, "shortest_mean_longest_bond_Å": [2.004, 2.098, 2.633], "least_and_most_Bader_charge": [1.86, 1.92]}, "N": {"least_and_most_Bader_charge": [-2.5, -1.8]}, "Al": {"ions_by_number_of_neighbours": {"4": 63}, "shortest_mean_longest_bond_Å": [1.846, 1.913, 2.01], "least_and_most_Bader_charge": [2.48, 2.5]}}, "within_2.9_Å_of_the_walls": {"Sc": {"ions_by_number_of_neighbours": {"4": 17, "5": 3}, "shortest_mean_longest_bond_Å": [2.003, 2.094, 2.536], "least_and_most_Bader_charge": [1.86, 1.91]}, "N": {"least_and_most_Bader_charge": [-2.49, -1.98]}, "Al": {"ions_by_number_of_neighbours": {"4": 28}, "shortest_mean_longest_bond_Å": [1.837, 1.913, 2.029], "least_and_most_Bader_charge": [2.48, 2.5]}}}}, "gap_on_the_k-mesh,_which_misses_Γ,_in_a_single_domain_and_with_the_walls_eV": {"r²SCAN+rVV10": [3.75, 3.64], "HSE06": [4.66, 4.54]}, "structure_in_r²SCAN+rVV10": {"about": "The atoms within 2.9 Å of the plane where the domains were joined, in Å.", "cell": [[9.887, 0.0, 0.0], [0.0, 9.944, 0.0], [-0.081, 1.463, 25.883]], "atoms": ["Sc -0.204 6.524 -1.936", "N 2.628 6.654 -1.856", "Sc -0.134 0.147 -1.965", "N 2.626 -0.139 -2.041", "Al -0.407 3.354 -1.842", "N 2.779 3.487 -1.892", "Al 4.577 6.702 -1.886", "N 7.608 6.454 -2.034", "Al 4.570 -0.115 -1.912", "N 7.670 0.214 -1.823", "Sc 4.816 3.423 -1.903", "N 7.515 3.331 -1.753", "Al 2.141 8.306 -1.000", "N 0.174 8.307 -0.993", "Sc 2.487 1.677 -0.951", "N 0.371 1.866 -1.065", "Al 2.183 4.963 -0.960", "N 0.251 4.840 -0.905", "Sc 7.233 8.283 -1.043", "N 5.080 8.288 -0.948", "Al 7.014 1.698 -0.942", "N 4.994 1.498 -0.940", "Al 7.064 5.008 -0.977", "N 5.145 5.205 -0.926", "Sc 0.180 8.344 1.057", "N 2.315 8.473 0.899", "Sc 0.237 1.714 0.969", "N 2.342 1.628 1.127", "Al 0.345 4.928 0.980", "N 2.272 4.844 0.947", "Al 5.247 8.301 0.976", "N 7.220 8.271 0.989", "Al 5.174 1.659 0.962", "N 7.115 1.824 0.918", "Al 5.231 5.011 0.946", "N 7.134 4.886 0.891", "Al 2.828 9.969 1.965", "N -0.274 10.042 2.135", "Al 2.812 3.278 1.865", "N -0.324 3.445 1.835", "Sc 2.734 6.667 1.852", "N -0.102 6.494 1.947", "Sc 7.544 10.041 1.966", "N 4.780 9.954 1.954", "Al 7.687 3.377 1.821", "N 4.690 3.337 1.700", "Sc 7.631 6.519 1.976", "N 4.873 6.661 1.930"]}, "run_times": ["r²SCAN+rVV10 relaxation of the unit cell, with starts or steps proposed by the learned potential PET-MAD, and its Berry phases (4 atoms): 26 s on 8 vCPUs (AMD EPYC).", "r²SCAN+rVV10 relaxations and elastic bands of a clean wall in the DFT code, with starts or steps proposed by the learned potential PET-MAD (36 atoms): 259 s on 8 vCPUs (AMD EPYC).", "r²SCAN+rVV10 single points, with a search for lower electronic states (36 atoms): 39 s on 8 vCPUs (AMD EPYC).", "r²SCAN+rVV10 relaxations of the alloy's two single domains, in the DFT code, with starts or steps proposed by the learned potential PET-MAD (216 atoms): 581 s on 16 vCPUs (AMD EPYC).", "r²SCAN+rVV10 relaxations of the alloy with the wall at one place, in the DFT code, with starts or steps proposed by the learned potential PET-MAD, 5 runs (216 atoms): 234 to 440 s each on 16 vCPUs (AMD EPYC).", "r²SCAN+rVV10 elastic bands of one step of the wall, in the DFT code, with starts or steps proposed by the learned potential PET-MAD, 3 runs (216 atoms): 1,344 to 1,554 s each on 16 vCPUs (AMD EPYC).", "r²SCAN+rVV10 single points, with a search for lower electronic states (216 atoms): 1,783 s on 16 vCPUs (AMD EPYC).", "r²SCAN relaxation of the unit cell, with starts or steps proposed by the learned potential PET-MAD, and its Berry phases (4 atoms): 22 s on 8 vCPUs (AMD EPYC).", "r²SCAN single points, with a search for lower electronic states (216 atoms): 1,312 s on 16 vCPUs (AMD EPYC).", "PBEsol relaxation of the unit cell, with starts or steps proposed by the learned potential PET-MAD, and its Berry phases (4 atoms): 20 s on 8 vCPUs (AMD EPYC).", "PBEsol single points, with a search for lower electronic states (216 atoms): 268 s on 16 vCPUs (AMD EPYC).", "LDA relaxation of the unit cell, with starts or steps proposed by the learned potential PET-MAD, and its Berry phases (4 atoms): 17 s on 8 vCPUs (AMD EPYC).", "LDA single points, with a search for lower electronic states (216 atoms): 294 s on 16 vCPUs (AMD EPYC).", "HSE06 relaxation of the unit cell, with starts or steps proposed by the learned potential PET-MAD (4 atoms): 19 s on 8 vCPUs (AMD EPYC).", "HSE06 single points, with a search for lower electronic states (216 atoms): 173 s on one H200."]}